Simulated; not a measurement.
{"formula": "Sr(SCN)2", "space_group": "C2/c", "property": "quasiparticle band gap", "method": {"name": "G₀W₀ from r²SCAN, without phonons or spin–orbit coupling, but for the values that name the coupling", "program": "dft", "known_error": "In our tests on 44 semiconductors without heavy atoms, none an oxide, G₀W₀ from r²SCAN missed the measured band gap by 0.15 eV on average, and was more often too wide."}, "notes": ["For the gap with spin–orbit coupling, each band edge is moved as the coupling moves it in r²SCAN.", "Excitons absorb light below this gap: by some tens of meV in a covalent semiconductor, by up to several tenths of an eV in an oxide, and by 1 to 4 eV where molecular ions or separate groups, such as NO₂⁻ or VO₄³⁻, hold them.", "The DFT code gives the quasiparticle levels, and our own scripts extrapolate them in plane waves and k-points and interpolate them onto a denser mesh of k-points.", "Coordinates of k are in the reciprocal axes of the conventional cell."], "caution": "Some of these results are doubtful; see the notes after them.", "values": {"band_gap_eV": 6.59, "gap_type": "indirect", "valence_top_at": "zone-boundary point k = (1, 0, 0)", "conduction_bottom_at": "zone-boundary point k = (0.5, 0.5, −0.5)", "least_direct_gap_eV": 6.67, "least_direct_gap_at": "zone-boundary point k = (1, 0, 0)", "numerical_error_eV": 0.08, "quasiparticle_weight_at_valence_top": 0.79, "quasiparticle_weight_at_conduction_bottom": 0.82, "gap_between_the_same_states_in_r²SCAN_eV": 4.27, "gap_between_the_same_states_with_bare_exchange_eV": 11.7, "band_gap_with_spin_orbit_eV": 6.59, "least_direct_gap_with_spin_orbit_eV": 6.67}, "structure": {"cell": {"a": 10.012, "b": 6.613, "c": 8.127, "beta": 90.42}, "sites": [["Sr", "4e", 0, 0.095, 0.25], ["C", "8f", 0.1182, 0.3594, 0.8957], ["N", "8f", 0.0592, 0.2187, 0.9467], ["S", "8f", 0.2012, 0.4502, 0.3228]], "relaxed_in": "r²SCAN", "starting_structure": "a measured one from the Crystallography Open Database"}, "ground_state": {"method": "r²SCAN", "program": "dft", "energy_above_hull_meV_per_atom": 144, "band_gap_eV": 4.24, "magnetic_order": "none"}, "notes_on_the_results": {"notes": ["In r²SCAN the valence-band top is at a point near k = (0.67, 0, −0.44), where G₀W₀'s band is too near its own top to tell which is higher.", "In r²SCAN the conduction-band bottom is at a point near k = (0, 0.5, 0), where G₀W₀'s band is too near its own bottom to tell which is lower.", "On 18 k-points, with the screening and the empty bands cut off at 100 eV, G₀W₀'s gap is an unconverged 6.44 eV. Extrapolating the mesh, from 9 and 18 points, changes that by 0.00 eV. Extrapolating the basis, by runs with harder PAW files and cutoffs of up to 260 eV on a coarser mesh, and by a remainder that is fitted to higher cutoffs in small cells, changes it by +0.15 eV. An edge lies between the mesh's points, where the correction is interpolated. The numerical error is about ±0.08 eV, mostly from the basis.", "Spin–orbit coupling changes r²SCAN's gap by under 0.02 eV."]}, "run_times": {"this_property": ["G₀W₀@r²SCAN quasiparticle energies with their ground state, 5 runs (14 atoms): from 11 s (4 k-points, 651 bands, 100 eV screening cutoff) to 41 s (4 k-points, 1,335 bands, 165 eV screening cutoff) on 4 vCPUs (AMD EPYC), summing to 2.1 min.", "G₀W₀@r²SCAN quasiparticle energies with their ground state (14 atoms, 4 k-points, 2,601 bands, 260 eV screening cutoff): 52 s on 16 vCPUs (AMD EPYC).", "r²SCAN single point with band energies, 2 runs (14 atoms, 45 k-points): 8 s (bands at 6 k-points) and 9 s (bands at 3 k-points) on 4 vCPUs (AMD EPYC).", "r²SCAN+SOC single point with band energies (14 atoms, 45 k-points, with a search for the band edges over many further k-points): 16 s on 16 vCPUs (AMD EPYC).", "Together these used 28 vCPU-minutes."]}}